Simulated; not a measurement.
{"formula": "CoPO4", "space_group": "Pna2_1", "property": "relaxed structure and formation energy", "method": {"name": "r²SCAN+U (U = 2.3 eV on Co)", "program": "dft", "known_error": "On oxides and halides with a U in our tests, it missed measured formation enthalpies by 0.03 eV per atom and volumes by 1% on average. Its competing phases and elements may have used any of our builds. Put on one zero, their energies agreed within 0.13 meV per atom in nine of ten, but about one magnetic run in fifty ended in another state."}, "notes": ["The hull is built from a list of measured and predicted phases of these elements, in the same method. Most of those were relaxed by a learned potential and then loosely by DFT, which in a few left the potential's cell as it was.", "The energies of the metals with a U, and of O₂, F₂ and Cl₂, each have a shift that is fitted to measured formation enthalpies.", "A label such as O1 counts that element's sites, in the structure's order.", "The formation energy is relative to Co's fitted energy, black P (measured enthalpies usually start from red P or else from white P, which lies higher) and O₂'s fitted energy.", "In our tests on oxides, the gap in r²SCAN with a U missed measured ones by 0.5 eV on average, and was about as often too wide as too narrow.", "r²SCAN+U can choose the wrong magnetic order, or give one to a crystal that really has none."], "caution": "Some of these results are doubtful; see the notes after them.", "values": {"formation_energy_eV_per_atom": -1.886, "energy_above_hull_meV_per_atom": 69, "band_gap_eV": 1.79, "gap_is_direct": true, "least_direct_gap_eV": 1.79, "density_g_per_cm3": 2.62, "volume_Å3_per_atom": 16.23, "magnetic_order": "antiferromagnetic", "kind_of_order_is_decided_in_this_method": true, "net_moment_μB_per_formula_unit": 0.0, "dimensions_of_bonding": 3, "is_polar": true, "nearest_neighbours_Å": {"P–O": 1.53, "Co–O": 1.83}, "neighbours": {"Co": "4 O (2 at 1.83 and 2 at 1.87 Å) [CoO₄ tetrahedron, angles 104 to 119°]", "P": "4 O (2 at 1.53, 1 at 1.54 and 1 at 1.55 Å)", "O1": "1 P at 1.55 Å and 1 Co at 1.83 Å (P–O–Co 132°)", "O2": "1 P at 1.53 Å and 1 Co at 1.87 Å (P–O–Co 135°)", "O3": "1 P at 1.53 Å and 1 Co at 1.87 Å (P–O–Co 130°)", "O4": "1 P at 1.54 Å and 1 Co at 1.83 Å (P–O–Co 132°)"}, "lowest_mixture_of_other_formulas": [{"formula": "Co2P2O7", "space_group": "P2_1/c", "share_of_atoms": 0.917, "formation_energy_eV_per_atom": -2.133, "structure_is_from": "the Materials Project"}, {"formula": "O2", "share_of_atoms": 0.083}], "energy_above_that_mixture_meV_per_atom": 69}, "structure": {"cell": {"a": 10.265, "b": 7.565, "c": 5.016}, "sites": [["Co", "4a", 0.1055, 0.1926, 0], ["P", "4a", 0.172, 0.9646, 0.4915], ["O", "4a", 0.0715, 0.8164, 0.5468], ["O", "4a", 0.1363, 0.1337, 0.6427], ["O", "4a", 0.176, 0.0043, 0.1919], ["O", "4a", 0.1934, 0.3963, 0.0791]], "relaxed_in": "r²SCAN+U (U = 2.3 eV on Co)", "before_relaxation": {"source": "a calculated one from the Materials Project", "space_group": "Pna2_1", "cell": {"a": 10.04, "b": 7.391, "c": 4.95}, "sites": [["Co", "4a", 0.0967, 0.2068, 0], ["P", "4a", 0.177, 0.9768, 0.4895], ["O", "4a", 0.0825, 0.8165, 0.5496], ["O", "4a", 0.1329, 0.1466, 0.6413], ["O", "4a", 0.1766, 0.0163, 0.186], ["O", "4a", 0.1817, 0.4192, 0.0741]]}}, "notes_on_the_results": {"notes": ["DFT reaches this structure both by itself and after a learned potential has taken the relaxation's first steps. No distortion of lower symmetry was looked for, except any that an order of spins or orbitals brings, so the crystal may be unstable against one.", "Through its 4 O, Co shares corners with 4 P. Through its 4 O, P shares corners with 4 Co.", "Another structure of this formula, one from the Materials Project in space group Cmcm, lies 54 meV per atom below the crystal. That structure has a formation energy of −1.941 eV per atom and 10.6 Å³ per atom, and is listed with 12 atoms in its primitive cell. On its own mesh of k-points, that structure's gap is 1.4 eV in r²SCAN+U (a full calculation may find another magnetic order, and a gap that differs by about 1 eV).", "Another structure of this formula, one from the Materials Project in space group Pnma, lies 47 meV per atom below the crystal.", "Occupations of the d shells' natural orbitals, out of 1 for each spin, with U = 2.3 eV on Co: Co, majority 1.00 × 2, 0.99 × 3 and minority 1.00, 0.31, 0.25, 0.18, 0.17.", "The electrons with a U may settle in several states, and this is the lowest that a search found in this cell.", "The band gap is direct, at the zone-boundary point k = (0, 0, 0.5). Here k is in the reciprocal axes of the conventional cell."]}, "run_times": {"relaxation_and_ground_state": ["The learned potential PET-OMat, first guess at the structure, which DFT may not use (24 atoms): 14 s on 4 vCPUs (AMD EPYC).", "r²SCAN+U single point, 10 runs (24 atoms): from 19 s (45 k-points, light settings) to 75 s (45 k-points, spin-polarised) on 4 vCPUs (Intel Xeon), summing to 6.7 min.", "r²SCAN+U single point, 13 runs (spin-polarised): from 10 s (24 atoms, 45 k-points, light settings) to 49 s (24 atoms, 96 k-points) on 16 vCPUs, summing to 4.8 min.", "r²SCAN+U search for the lowest filling of the orbitals, 3 runs (24 atoms, 8 k-points, spin-polarised, light settings): 39 s to 5.9 min each on 4 vCPUs (Intel Xeon), summing to 8.3 min.", "r²SCAN+U relaxation, 3 runs (24 atoms, spin-polarised): from 18 s (45 k-points, 2 steps) to 27 s (16 k-points, 7 steps) on 16 vCPUs, summing to 67 s.", "r²SCAN+U single point with band energies, 2 runs (24 atoms, 96 k-points, spin-polarised): 20 s (bands at 17 k-points) and 86 s (bands at 75 k-points) on 16 vCPUs.", "Together these used 3.1 vCPU-hours."]}}